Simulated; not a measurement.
{"formula": "FeAl6Ge2", "space_group": "P-62m", "property": "pair of antisites", "of": {"defect": "two of Al, Fe and Ge on each other's sites", "charge": 0}, "method": {"name": "r²SCAN supercell, relaxed in a fixed cell", "program": "dft", "known_error": "It wasn't checked against measurement; in our tests larger cells changed it by up to 0.52 eV, and may change it by more where the two atoms aren't neighbours or leave their sites."}, "notes": ["An element's sites are numbered in the order in which the structure lists them.", "The remaining notes are on the crystal's structure and ground state.", "r²SCAN puts the magnetic metals Cr, Fe and Co too low in energy beside many of their compounds, so one that has been made can seem unstable, most of all where that element is among its competing phases.", "r²SCAN can give a metal moments that are too large, or that the real one lacks, and can choose the wrong order."], "caution": "Some of these results are doubtful; see the notes after them.", "structure": {"cell": {"a": 6.725, "c": 3.629}, "sites": [["Fe", "1a", 0, 0, 0], ["Al", "3f", 0.3671, 0, 0], ["Al", "3g", 0.7527, 0, 0.5], ["Ge", "2d", "1/3", "2/3", 0.5]], "relaxed_in": "r²SCAN", "starting_structure": "a calculated one from the Alexandria database"}, "values": {"energy_to_exchange_two_nearby_atoms_eV": null}, "ground_state": {"method": "r²SCAN", "program": "dft", "energy_above_hull_meV_per_atom": 81, "magnetic_order": "antiferromagnetic", "kind_of_order_is_decided_in_this_method": false}, "notes_on_the_results": {"notes": ["Those differ slightly, which adds to the error of any difference between the runs, and can by itself fail a check.", "Its energy isn't settled. It changes the moments of atoms over 5.0 Å away by up to 1.2 μB, so the supercell has left the crystal's magnetic state. In a supercell of 72 atoms that repeats every 9.9 Å, the calculation gave 0.70 eV for the exchange of Al1–Ge (2.80 Å). The swap is set against the supercell relaxed without it, which lies 0.06 eV under the undistorted crystal. The cell's net moment changed by 0.19 μB. A lone swap's energy in this crystal may be very different, so nothing here counts as a value. A learned potential (PET-OMat) gave DFT its first guess.", "The remaining notes are on the crystal's structure and ground state.", "The magnetic order is undecided, since the lowest states are too close to rank with confidence."]}, "run_times": {"this_property": ["The learned potential PET-OMat, relaxations of a supercell with an antisite pair (72 atoms, 9 defect positions): 2.6 min on 16 vCPUs (AMD EPYC).", "r²SCAN relaxation in a fixed cell, 4 runs (72 atoms, 16 k-points, spin-polarised): from 91 s (6 steps) to 9.2 min (23 steps) on 16 vCPUs, summing to 22 min.", "r²SCAN relaxation in a fixed cell, 3 runs (72 atoms, 16 k-points, spin-polarised): from 9 s (6 steps) to 10 s (7 steps) on one H100 GPU, summing to 28 s.", "r²SCAN relaxation in a fixed cell, with its SCF unconverged (72 atoms, 16 k-points, spin-polarised): 49 s on one H100 GPU.", "r²SCAN relaxation in a fixed cell (72 atoms, 16 k-points, spin-polarised, 7 steps): 6.3 min on one H100 GPU.", "r²SCAN single point, 5 runs (72 atoms): from 91 s (16 k-points, spin-polarised) to 15 min (144 k-points, spin-polarised) on 16 vCPUs, summing to 32 min.", "r²SCAN single point, 2 runs (18 atoms, spin-polarised): 18 s (64 k-points) and 4.2 min (576 k-points) on 4 vCPUs.", "Together these used 15 vCPU-hours and 7.5 min of an H100.", "Its runs, timed or not, include those on the perfect crystal."]}}